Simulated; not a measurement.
{"material": "amorphous SiO₂/largely crystalline HfO₂ with an oxide layer of 50% Al and 50% Mg", "family": "dipole layers between amorphous silica and largely crystalline hafnia", "design": {"dopant": "Al", "codopant": "Mg", "share": 50}, "added_cations_1e14_per_cm2": {"Al": 3.63, "Mg": 3.63}, "method": "Learned potentials made this structure. NEP89 quenched the two films, and PET-MAD relaxed them, and then, with every mass set to 25 u, melted the middle of the stack at 5000 K, held it at 3200 K for 4.5 ps, cooled it to 1400 K in 9 ps and then to 100 K, and relaxed it. r²SCAN at 500 eV (PAW, Γ point, dipole correction) then relaxed it for up to 12 steps, towards 0.12 eV/Å. Atoms tagged 0 stayed where the potentials put them, and those tagged 2 moved as one body. The undoped stacks' and crystalline oxides' values were calculated beforehand in the DFT code, with the same PAW files. A threshold shift is the vacuum step of a blank, which is the same stack with a layer of HfO₂, less this stack's.", "check_against_measurements": "This method missed its check: for six elements, differences between mean shifts were 0.32 V off, where 0.25 was allowed and predicting no change gives 0.44. That supports a large change's direction, and not its size. The other quantities are unchecked. Measured with Al alone, in other stacks: +40 mV for each 10¹⁴/cm² (Suarez-Segovia et al., IEEE Electron Device Letters), and +0.12 V for 0.56 nm of its oxide (Zheng et al., IEEE Transactions on Electron Devices, 2022).", "limits": "There is no silicon channel, gate metal or fixed charge, and the layer was put at the interface by hand. The potentials have no explicit long-range electrostatics. PET-MAD's energies favour large dipoles more than r²SCAN's do, so it probably exaggerates differences between layers. The slab's free faces can set its gap. The melt's height is fixed by an assumed volume for each oxide, which the added thickness mostly repeats.", "note": "This is one small glass. Its step scatters from glass to glass by 0.6 to 1.2 V, depending on the layer, so only the mean of many is a prediction. A state's shares are as the DFT code divides it among the atoms, and another division would give other shares.", "zero_of_the_shifts": "The blank only adds HfO₂ to HfO₂, which should shift nothing, yet its vacuum step lies 0.26 ± 0.05 V from that of the stack with no layer, for an unknown cause. So the zero of these shifts is unsure by about that much, and those from the blank were mostly more negative than the measured ones.", "threshold_shift_of_all_cells_V": {"mean": -0.264, "standard_error": 0.083, "cells": 128, "mean_from_the_stack_with_no_layer": 0.0}, "r2SCAN": {"vacuum_step_hafnia_less_silica_eV": -0.854, "slab_gap_eV": 4.376, "highest_filled_state_shares": {"O": 0.95, "Si": 0.01, "Hf": 0.04, "Al": 0.01, "Mg": 0.0}, "lowest_empty_state_shares": {"O": 0.39, "Si": 0.0, "Hf": 0.6, "Al": 0.0, "Mg": 0.0}, "threshold_shift_V": -0.564, "largest_force_left_eV_per_angstrom": 0.219, "dopants": {"Al": {"effective_coordination_number": 3.93, "oxygen_bond_angstrom": 1.763, "share_of_its_oxygens_on_Si": 0.57, "share_of_its_oxygens_on_Hf": 0.43}, "Mg": {"effective_coordination_number": 4.06, "oxygen_bond_angstrom": 2.008, "share_of_its_oxygens_on_Si": 0.71, "share_of_its_oxygens_on_Hf": 0.35}}, "Si_O_Si_bridges": 39, "oxygens_on_one_Si": 18, "O_O_bonds": 0}, "structure_from_the_learned_potentials": {"cell_angstrom": [10.5, 10.5, 29.0], "elements": "O O O O O O Si O O O O O Si Si O O Si O O Si O O Si Si O O O Si O Si Si O O O O O Si O O O Si O O Si Si Si O Si Si Si Si Si O O Si Si O O O O O Si O O Si O O O O O O O Hf O Hf Hf O Hf Hf Hf O Hf O O O O O O O Hf Hf O Hf Hf O O O O Hf O O O Hf O O O O Hf O O O O O Hf O O O Hf Hf Hf O Hf O O O Hf Hf O O O O O O O O O O Hf Hf O O O Hf O O O O O O O Al O Al Al Al Mg Mg O O Mg Mg O", "tags": "110111010000111101000011111101010110011010100010111110011111100110000001211121212222122121212111212211212112111221112111122221221122122221211122111111111111111111", "positions_angstrom": [[8.767, 3.75, 11.576], [1.816, 0.686, 15.696], [5.738, 10.232, 6.61], [1.154, 0.17, 13.26], [10.366, 0.715, 18.178], [4.56, 1.195, 10.803], [6.43, 6.566, 7.839], [2.016, 5.477, 12.728], [1.25, 0.537, 7.723], [0.655, 1.933, 5.603], [3.642, 8.702, 7.048], [6.142, 5.999, 9.36], [0.506, 0.78, 14.689], [4.939, 6.573, 10.345], [10.07, 1.317, 9.374], [5.668, 9.188, 19.034], [0.728, 7.141, 8.239], [2.245, 1.905, 9.748], [9.621, 7.134, 5.693], [8.644, 1.46, 8.578], [10.139, 5.967, 7.997], [3.02, 0.403, 5.93], [3.476, 4.833, 12.4], [6.278, 2.272, 15.754], [5.581, 8.013, 13.981], [8.959, 1.023, 11.714], [9.178, 8.93, 10.77], [0.268, 7.488, 16.459], [0.461, 9.756, 5.498], [4.771, 8.682, 12.762], [0.999, 1.764, 8.76], [4.178, 5.312, 11.012], [2.16, 6.698, 7.587], [0.753, 7.39, 9.832], [6.642, 2.09, 12.04], [4.944, 6.432, 7.124], [1.363, 0.512, 6.107], [7.785, 2.343, 9.638], [6.889, 10.241, 10.901], [7.773, 0.113, 8.352], [3.322, 0.698, 9.933], [8.379, 9.39, 6.181], [5.977, 0.634, 15.68], [7.14, 9.61, 7.238], [4.124, 10.233, 6.988], [3.674, 7.267, 7.759], [3.198, 3.304, 12.752], [10.28, 2.947, 6.588], [10.268, 7.788, 11.036], [8.316, 9.989, 11.714], [1.906, 9.58, 12.317], [8.076, 2.326, 11.249], [9.628, 4.819, 13.711], [0.056, 8.493, 7.644], [9.87, 8.713, 6.191], [5.834, 0.734, 11.636], [4.92, 2.822, 15.001], [0.809, 8.341, 12.186], [9.724, 6.412, 11.769], [8.083, 9.436, 13.167], [5.995, 2.482, 17.348], [9.252, 5.818, 6.641], [8.962, 2.128, 7.126], [3.173, 8.801, 12.978], [8.733, 5.176, 12.367], [9.746, 4.379, 5.997], [3.961, 7.389, 9.354], [6.796, 8.162, 7.902], [7.65, 5.815, 7.046], [4.055, 0.388, 8.481], [0.745, 3.134, 7.903], [2.46, 10.104, 10.85], [5.37, 6.523, 21.972], [0.164, 4.367, 18.955], [5.377, 0.29, 17.734], [9.134, 5.424, 18.064], [5.37, 2.639, 23.445], [7.154, 7.929, 19.414], [3.62, 3.935, 23.075], [1.881, 0.32, 17.819], [1.87, 2.64, 23.448], [7.121, 9.186, 23.073], [0.12, 0.157, 21.687], [7.12, 2.686, 21.491], [5.278, 1.307, 19.711], [5.372, 7.892, 23.443], [5.37, 10.332, 23.497], [3.642, 1.571, 17.633], [3.618, 2.685, 21.491], [1.478, 4.463, 17.237], [3.62, 9.186, 23.073], [0.712, 6.489, 17.715], [7.118, 3.936, 23.075], [0.101, 2.413, 19.328], [10.021, 4.414, 16.369], [1.328, 2.556, 17.545], [3.62, 0.158, 21.684], [7.242, 5.73, 12.4], [8.868, 6.522, 21.973], [0.124, 7.936, 21.487], [0.418, 8.923, 17.234], [8.826, 1.751, 19.962], [0.12, 9.183, 23.074], [1.952, 1.591, 19.81], [3.621, 5.408, 21.686], [9.19, 7.06, 16.58], [5.435, 3.903, 19.512], [1.87, 6.522, 21.971], [7.026, 6.533, 17.88], [7.442, 0.665, 18.079], [3.16, 4.395, 18.406], [8.87, 7.891, 23.444], [8.87, 10.332, 23.502], [7.049, 2.469, 19.223], [9.716, 0.128, 15.394], [3.689, 6.956, 17.888], [0.121, 2.683, 21.493], [8.927, 10.119, 17.257], [0.376, 7.99, 19.371], [3.771, 2.741, 19.362], [7.708, 2.808, 15.207], [5.371, 1.272, 21.973], [3.621, 7.935, 21.489], [1.87, 5.081, 23.498], [5.37, 5.082, 23.5], [4.994, 5.51, 18.223], [1.87, 1.272, 21.975], [8.871, 2.641, 23.448], [8.044, 3.901, 18.381], [5.366, 6.798, 19.897], [8.866, 5.082, 23.502], [7.119, 5.408, 21.686], [1.927, 6.898, 19.941], [7.124, 7.936, 21.488], [1.87, 7.89, 23.442], [7.122, 0.16, 21.685], [1.871, 10.331, 23.501], [3.637, 8.244, 19.28], [0.119, 3.936, 23.077], [7.35, 8.961, 16.346], [1.796, 9.4, 19.398], [9.0, 6.583, 19.789], [8.872, 1.273, 21.976], [0.118, 5.408, 21.688], [8.865, 8.929, 18.942], [0.958, 7.262, 15.089], [5.286, 10.256, 12.847], [2.524, 4.02, 15.431], [7.202, 6.142, 15.017], [3.619, 9.652, 17.687], [7.465, 7.224, 16.268], [5.046, 5.199, 16.335], [4.249, 4.454, 15.05], [6.196, 6.33, 13.675], [9.301, 3.556, 15.005], [6.786, 9.668, 14.562], [3.185, 2.094, 15.759], [4.602, 5.395, 13.566], [0.14, 2.391, 14.394], [0.65, 6.613, 13.38], [1.466, 3.695, 13.605], [5.209, 7.706, 11.511]]}, "structure_after_r2SCAN": {"cell_angstrom": [10.5, 10.5, 29.0], "elements": "O O O O O O Si O O O O O Si Si O O Si O O Si O O Si Si O O O Si O Si Si O O O O O Si O O O Si O O Si Si Si O Si Si Si Si Si O O Si Si O O O O O Si O O Si O O O O O O O Hf O Hf Hf O Hf Hf Hf O Hf O O O O O O O Hf Hf O Hf Hf O O O O Hf O O O Hf O O O O Hf O O O O O Hf O O O Hf Hf Hf O Hf O O O Hf Hf O O O O O O O O O O Hf Hf O O O Hf O O O O O O O Al O Al Al Al Mg Mg O O Mg Mg O", "tags": "110111010000111101000011111101010110011010100010111110011111100110000001211121212222122121212111212211212112111221112111122221221122122221211122111111111111111111", "positions_angstrom": [[9.06, 3.766, 11.605], [2.755, 0.463, 15.783], [5.738, 10.232, 6.61], [1.77, 0.053, 13.374], [11.544, 0.435, 18.338], [4.776, 1.312, 10.678], [6.43, 6.566, 7.839], [2.522, 5.195, 13.012], [1.25, 0.537, 7.723], [0.655, 1.933, 5.603], [3.642, 8.702, 7.048], [6.142, 5.999, 9.36], [1.376, 0.603, 14.879], [5.056, 6.719, 10.353], [10.081, 1.274, 9.345], [6.774, 8.913, 19.319], [0.728, 7.141, 8.239], [2.26, 1.863, 9.76], [9.621, 7.134, 5.693], [8.644, 1.46, 8.578], [10.139, 5.967, 7.997], [3.02, 0.403, 5.93], [4.071, 4.867, 12.649], [7.229, 1.985, 15.882], [5.96, 8.132, 13.869], [9.197, 1.1, 11.738], [9.398, 8.929, 10.908], [1.309, 7.315, 16.499], [0.461, 9.756, 5.498], [5.115, 8.769, 12.672], [0.999, 1.764, 8.76], [4.463, 5.518, 11.234], [2.16, 6.698, 7.587], [0.81, 7.361, 9.834], [6.844, 2.177, 12.06], [4.944, 6.432, 7.124], [1.363, 0.512, 6.107], [7.892, 2.391, 9.678], [7.124, 10.318, 11.027], [7.773, 0.113, 8.352], [3.456, 0.753, 9.954], [8.379, 9.39, 6.181], [6.982, 0.342, 15.819], [7.14, 9.61, 7.238], [4.124, 10.233, 6.988], [3.674, 7.267, 7.759], [4.143, 3.301, 12.957], [10.28, 2.947, 6.588], [10.485, 7.775, 11.154], [8.567, 10.067, 11.81], [2.3, 9.448, 12.329], [8.283, 2.38, 11.281], [10.076, 4.693, 13.837], [0.056, 8.493, 7.644], [9.87, 8.713, 6.191], [5.998, 0.85, 11.628], [5.861, 2.513, 15.128], [1.13, 8.29, 12.211], [10.067, 6.368, 11.938], [8.467, 9.554, 13.28], [7.0, 2.197, 17.492], [9.252, 5.818, 6.641], [8.962, 2.128, 7.126], [3.525, 8.553, 12.876], [9.13, 5.092, 12.546], [9.746, 4.379, 5.997], [3.961, 7.389, 9.354], [6.796, 8.162, 7.902], [7.65, 5.815, 7.046], [4.055, 0.388, 8.481], [0.745, 3.134, 7.903], [2.744, 10.089, 10.885], [6.581, 6.205, 22.051], [1.251, 4.107, 19.001], [6.564, -0.072, 17.869], [10.218, 5.164, 18.103], [6.58, 2.321, 23.525], [8.289, 7.658, 19.513], [4.83, 3.617, 23.155], [3.036, -0.065, 17.94], [3.081, 2.322, 23.527], [8.332, 8.868, 23.152], [1.331, -0.161, 21.766], [8.33, 2.368, 21.57], [6.468, 1.029, 19.819], [6.583, 7.574, 23.522], [6.58, 10.014, 23.577], [4.744, 1.169, 17.75], [4.828, 2.367, 21.57], [2.605, 4.238, 17.377], [4.83, 8.868, 23.152], [1.792, 6.253, 17.696], [8.328, 3.618, 23.154], [1.309, 2.149, 19.429], [11.053, 4.245, 16.383], [2.468, 2.32, 17.634], [4.83, -0.16, 21.763], [7.648, 5.632, 12.72], [10.078, 6.204, 22.052], [1.334, 7.618, 21.566], [1.57, 8.686, 17.349], [10.024, 1.556, 20.051], [1.331, 8.865, 23.154], [3.147, 1.286, 19.892], [4.832, 5.09, 21.765], [10.207, 6.976, 16.683], [6.581, 3.636, 19.624], [3.08, 6.204, 22.05], [8.166, 6.219, 17.949], [8.6, 0.507, 18.248], [4.374, 4.044, 18.375], [10.081, 7.573, 23.523], [10.08, 10.014, 23.582], [8.209, 2.243, 19.346], [10.632, -0.096, 15.613], [4.928, 6.601, 17.929], [1.331, 2.365, 21.572], [10.049, 9.904, 17.515], [1.541, 7.661, 19.464], [4.965, 2.408, 19.424], [8.621, 2.596, 15.34], [6.582, 0.954, 22.052], [4.832, 7.617, 21.568], [3.08, 4.763, 23.578], [6.58, 4.764, 23.579], [6.214, 5.148, 18.205], [3.08, 0.954, 22.054], [10.082, 2.323, 23.527], [9.092, 3.67, 18.372], [6.564, 6.437, 19.95], [10.077, 4.764, 23.581], [8.329, 5.09, 21.765], [3.102, 6.541, 19.984], [8.334, 7.618, 21.567], [3.08, 7.572, 23.521], [8.333, -0.158, 21.764], [3.081, 10.013, 23.58], [4.824, 7.872, 19.362], [1.329, 3.618, 23.156], [8.175, 8.842, 16.941], [2.975, 9.058, 19.514], [10.165, 6.286, 19.856], [10.082, 0.955, 22.055], [1.328, 5.09, 21.767], [10.04, 8.672, 19.159], [1.797, 7.175, 15.037], [5.304, 10.392, 12.752], [3.554, 3.784, 15.585], [7.888, 7.04, 14.963], [4.794, 9.267, 17.788], [8.487, 7.18, 16.507], [6.294, 4.911, 16.24], [5.258, 4.172, 15.074], [6.68, 6.5, 13.866], [10.166, 3.379, 15.102], [7.51, 9.157, 14.844], [4.145, 1.857, 16.0], [5.181, 5.462, 13.805], [1.006, 2.218, 14.584], [1.132, 6.413, 13.447], [2.429, 3.402, 13.878], [5.552, 7.926, 11.328]]}, "run_times": ["melt and quench of 2 cells with the learned potential PET-MAD, 64 runs (162 atoms): 2,383 to 5,736 s each on 4 vCPUs (AMD EPYC, Intel Xeon).", "r²SCAN relaxation, 128 runs (162 atoms): 90 to 1,083 s each on 16 vCPUs (AMD EPYC, Intel Xeon).", "HSE06 single point, 4 runs (162 atoms): 473 to 665 s each on 16 vCPUs (AMD EPYC, Intel Xeon)."]}